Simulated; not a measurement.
{"formula": "SrB4O7", "space_group": "Pmn2_1", "property": "surface energy and band edges", "of": {"face": "(1 0 0)", "terminations": ["B, with 2 O at 0.18 Å beneath it as cut", "SrO, with B at 1.30 Å beneath it as cut"]}, "method": {"name": "r²SCAN on a slab, with HSE06 for the band edges that are marked so", "program": "dft", "known_error": "In our tests on ten faces, ionisation energies were on average 0.4 eV off in HSE06 and 0.8 in r²SCAN, and up to 1.1 and 1.7 too low (MgO), and seven faces' affinities 0.3 and 0.4 eV off on average, and up to 0.9 and 1.2; the surface energy is untested."}, "notes": ["The band edges are the crystal's own, and leave out the face's states in the gap, which either side may hold.", "The cut breaks 26.6 Sr–O (2.55 to 3.05 Å) and 5.3 B–O (1.45 Å) bonds per nm², besides 5.3 Sr–O (3.22 Å) contacts, for the two new faces together.", "The slab's two sides differ, so its energy and stress are their means, and any pair of numbers is in the order of the terminations.", "The slab is bare and stoichiometric. A learned potential (PET-OMat) chose its cut and starting positions, from which r²SCAN relaxed it, with its middle held. A reconstruction may have been missed.", "The remaining notes are on the crystal's structure and ground state.", "The gap in r²SCAN is typically 20 to 30% too narrow, by our tests."], "caution": "Some of these results are doubtful; see the notes after them.", "values": {"mean_surface_energy_J_per_m2": 1.31, "ionisation_energy_eV": [8.22, 5.03], "electron_affinity_eV": [0.21, -2.98], "ionisation_energy_hse06_eV": [9.12, 5.83], "electron_affinity_hse06_eV": [-0.11, -3.39], "filled_surface_states_above_valence_top_eV": 0.49, "mean_tensile_surface_stress_averaged_over_directions_N_per_m": 0.5, "outer_atoms_move_out_from_slab_middle_A": [{"B": -0.37}, {"Sr": -0.2, "O": 0.07}]}, "structure": {"cell": {"a": 10.719, "b": 4.429, "c": 4.238}, "sites": [["Sr", "2a", 0, 0.2117, 0], ["B", "4b", 0.1217, 0.674, 0.4707], ["B", "4b", 0.249, 0.8218, 0.9954], ["O", "2a", 0, 0.7722, 0.5766], ["O", "4b", 0.1355, 0.7266, 0.1346], ["O", "4b", 0.1414, 0.357, 0.5421], ["O", "4b", 0.2223, 0.868, 0.6383]], "relaxed_in": "r²SCAN", "starting_structure": "a measured one from the Crystallography Open Database", "slab": {"atoms": 48, "thickness_A": 21.4, "surface_cell": {"a": 4.24, "b": 4.43, "gamma": 90.0}}}, "ground_state": {"method": "r²SCAN", "program": "dft", "energy_above_hull_meV_per_atom": 0, "magnetic_order": "none"}, "notes_on_the_results": {"notes": ["The slab's lowest empty level lies 3.5 eV below the crystal's conduction band. It isn't counted as a state of the face, since it is bound by under 0.7 eV, if at all, and so probably spreads into the vacuum.", "The gap is wider than any in our tests, so the band edges may be off by more than in those.", "Another cut of this face gives 1.44 J/m²."]}, "run_times": {"this_property": ["The learned potential PET-OMat, first guess at the structure, which DFT may not use (24 atoms): 24 s on 4 vCPUs (Intel Xeon).", "The learned potential PET-OMat, screening and relaxations of candidate slabs, 3 runs (at most 128 atoms): from 1.9 min (1 face) to 6.8 min (13 faces) on 16 vCPUs, summing to 11 min.", "r²SCAN relaxation in a fixed cell, 8 runs (cell with vacuum): from 18 s (24 atoms, 16 k-points, 5 steps) to 71 s (120 atoms, 8 k-points, 7 steps) on 16 vCPUs (AMD EPYC), summing to 5.3 min.", "r²SCAN single point, 10 runs: from 12 s (48 atoms, 45 k-points) to 56 s (120 atoms, 10 k-points, cell with vacuum) on 16 vCPUs (AMD EPYC), summing to 5.0 min.", "r²SCAN single point, 7 runs: from 14 s (24 atoms, 75 k-points) to 53 s (72 atoms, 6 k-points, cell with vacuum) on 4 vCPUs (AMD EPYC), summing to 2.8 min.", "r²SCAN single point with band energies, 4 runs (cell with vacuum): from 71 s (48 atoms, 25 k-points, bands at 56 k-points) to 2.3 min (120 atoms, 10 k-points, bands at 21 k-points) on 16 vCPUs (AMD EPYC), summing to 7.3 min.", "r²SCAN single point with band energies, 2 runs (24 atoms, 36 k-points, bands at 1 k-point): 12 to 14 s each on 4 vCPUs (AMD EPYC).", "HSE06 single point with band energies (24 atoms, 36 k-points, bands at 3 k-points): 26 s on 16 vCPUs (AMD EPYC).", "HSE06 single point, 4 runs (cell with vacuum): from 61 s (24 atoms, 9 k-points) to 15 min (72 atoms, 6 k-points) on 16 vCPUs (AMD EPYC), summing to 31 min.", "Together these used 16 vCPU-hours.", "These runs were for 4 cuts of its faces together."]}}